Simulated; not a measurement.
{"formula": "Sn2OBrF", "space_group": "Cmme", "property": "electric field gradients and quadrupole couplings", "method": {"name": "r²SCAN", "program": "dft", "known_error": "In our tests on 74 crystals, 83 quadrupole couplings of various elements lay typically 10% from the measured ones, and within 25% four times in five, though small ones can be far off."}, "notes": ["The gradients are for atoms at rest. Vzz is the tensor's principal value of largest size. A coupling is the size of eQVzz/h, for the isotope's tabulated quadrupole moment Q (Stone, IAEA, INDC(NDS)-0833, 2021).", "Spin–orbit coupling is left out, which can move the gradients at and beside Sn. In our tests it moved some heavy elements' by next to nothing, and Bi's in Bi₂Se₃ by over half.", "The remaining notes are on the crystal's structure and ground state.", "The gap in r²SCAN is typically 20 to 30% too narrow, by our tests."], "caution": "Some of these results are doubtful; see the notes after them.", "structure": {"cell": {"a": 5.684, "b": 12.614, "c": 5.716}, "sites": [["Sn", "8m", 0, 0.0982, 0.2163], ["O", "4a", 0.25, 0, 0], ["Br", "4g", 0, 0.25, 0.7712], ["F", "4b", 0.25, 0, 0.5]], "relaxed_in": "r²SCAN", "starting_structure": "a calculated one, made by putting other elements into a structure from the Materials Project or the Crystallography Open Database and relaxing it with the learned potential PET-OMat"}, "values": {"sites": {"Sn": {"Vzz_1e21_V_per_m2": -18.4, "asymmetry": 0.64}, "O": {"Vzz_1e21_V_per_m2": -0.67, "asymmetry": 0.82, "isotope": "17O", "quadrupole_coupling_size_MHz": 0.412, "highest_NQR_line_MHz": 0.112}, "Br": {"Vzz_1e21_V_per_m2": 4.68, "asymmetry": 0.77, "Vzz_axis": "along b", "isotope": "79Br", "quadrupole_coupling_size_MHz": 34.9, "highest_NQR_line_MHz": 19.1}, "F": {"Vzz_1e21_V_per_m2": -2.03, "asymmetry": 0.68}}}, "ground_state": {"method": "r²SCAN", "program": "dft", "energy_above_hull_meV_per_atom": 34, "magnetic_order": "none"}, "notes_on_the_results": {"notes": ["By Löwdin's projections, Br's p orbital along the axis of Vzz holds 1.79 electrons, and the two across it 1.81 each on average. These counts move charge from anions to cations, so they compare only between sites with like neighbours, and to about 0.03 electron. In our tests an imbalance of under 0.2 electron followed the gradient poorly.", "Where the asymmetry is near 1, Vzz's sign and axis say little."]}, "run_times": {"this_property": ["r²SCAN single point with electric field gradients (10 atoms, 200 k-points): 12 s on 4 vCPUs (Intel Xeon).", "r²SCAN single point (10 atoms, 200 k-points): 27 s on 4 vCPUs (Intel Xeon).", "Together these used 2.6 vCPU-minutes."]}}